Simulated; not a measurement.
{"series": "Cl at the O vacancy of amorphous Al₂O₃ in a stack of amorphous Al₂O₃ on amorphous InGaZnO₄, by its depth at interface 1, amorphous InGaZnO₄ under amorphous Al₂O₃", "what_changes": "its depth, and with it the local bonds and strain, which differ from site to site", "about": "These values are gathered from the members' own records, and the series may have further members that aren't given here. A pair of members is compared in the methods that have both. The methods disagree on it if two put it in opposite orders, each by more than any stated margin, and it's otherwise too close to tell if one is within that margin. Signs are counted likewise. A percentage is null where the mean size is within the margin. Agreement between methods doesn't show that they're right.", "quantities": [{"quantity": "the binding energy against the free atoms or radicals, in eV, with the Fermi level at mid-gap in amorphous InGaZnO₄", "methods_and_checks": ["Plane-wave PAW DFT, with waves that fade out about a cutoff of 510 eV and end at 561, the one k-point (¼, ¼, ¼) and 0.01 eV of Gaussian smearing. The meta-GGA r²SCAN and the screened hybrid HSE06 each relaxed all the atoms, at a fixed lattice. The learned potential PET-MAD proposed the forms. Each defect is in its lowest held charge, and a group such as OH is whole unless a note says otherwise. A layer's band edges are calculated apart, in the same functional on a k-mesh, and lined up by the potential at its inner atoms. They are the bulk material's, and lack a thin layer's confinement, though a monolayer's are those of the lone sheet. A crystal's have r²SCAN's shift from spin–orbit coupling, which nothing else has, and a glass's lie in the tails of its bands. Against 10 measured activation energies of H₂'s reaction with dangling bonds and of the H's loss, with zero-point terms, HSE06 was 0.35 eV off on average (16% of their size). That missed our marks, but beat predicting no change between like cases. The others' mean misses were: HISS 0.36 eV (17%), r²SCAN 0.39 eV (18%). At the Si and Ge of a channel, its barriers counted from H₂ in the gas were on average 0.33 eV too low (21%), and its energies to free an H atom 0.48 eV too high (18%). Some of the measured barriers count from H₂ dissolved in the oxide, which could move that first error by 0.1 eV (6%) either way. Those are all in Si, SiGe, SiC or SiO₂, and no other material's, passivant's or step's energy was checked. r²SCAN's anharmonic X–H stretches were on average 2.6% from 12 measured ones, some of them on free surfaces. That failed our check, as it did no better between like cases than predicting no change. Against 10 measured levels of dangling bonds at Si and SiC under SiO₂, HSE06 was 0.58 eV off on average (28% of the gap). That failed our check, as it did no better between like cases than predicting no change. On Si its +1/0 levels were on average 0.31 eV too low (28%), and its 0/−1 levels 0.13 eV too high (12%). On SiC those of a C adatom over a second-layer C, which may not be the measured centre, were 2.01 eV too high (62%). Against 46 measured levels of main-group defects in bulk crystals, placed in the middle of such stacks' channels, HSE06 gave a value for 43, and was 0.13 eV off on average (7% of the gap). That missed our marks, but beat predicting no change between like cases. Against 24 measured levels of transition metals placed likewise, HSE06 was 0.18 eV off on average (13% of the gap). That passed our check. Against 9 measured levels in insulators, which are less surely assigned, HSE06 gave a value for 7, and was 0.54 eV off on average (8% of the insulator's calculated gap), mostly too low. That missed our marks, but beat predicting no change between like cases. Against 36 measured valence offsets at insulators, HSE06 was 0.73 eV off on average (36% of their size), mostly too low. That missed our marks, but beat predicting no change between like cases. HSE06's isotropic hyperfine couplings were a median of 22% from 9 measured ones. That missed our marks, but beat predicting no change between like cases. For amorphous Al₂O₃ on amorphous InGaZnO₄, the HSE06 barrier for holes from amorphous InGaZnO₄ into amorphous Al₂O₃, as a mean over its interfaces, is 1.21 eV (127%) under one laboratory's measurement, and has the opposite sign, so which side's band edge is the higher is probably wrong here."], "members": [{"member": "at a depth of 0.6 Å (O134, which was bonded to three Al)", "note": "At mid-gap HSE06 has the charge +2 when bare, and +1 with the passivant."}, {"member": "at a depth of 1.2 Å (O101, which was bonded to two Al and one Ga)", "note": "At mid-gap HSE06 has the charge +2 when bare, and +1 with the passivant. Bare: In HSE06's charge +2, +1 and 0 the atoms that have moved or rebonded reach nearly or right across the cell, so that form may need its own periodic images. Bare: In HSE06 these atoms have left their sites in the clean stack, by up to 1.8 Å: in charge +2, +1 and 0, Al178. The energies and levels of such a charge include that rearrangement. Bare: In charge +2 the atoms ended in different forms in HSE06 and r²SCAN, so part of their difference is one of structure. Bare: In HSE06's charge +2, +1 and 0 the stack has rebonded well beyond the defect, and an atom over 5 Å away has moved by over 1 Å. Its energy and levels include that rearrangement. With the passivant: In HSE06 these atoms have left their sites in the clean stack, by up to 1.7 Å: in charge +1, Al178. The energies and levels of such a charge include that rearrangement. With the passivant: In HSE06's charge +1 the stack has rebonded well beyond the defect, and an atom over 5 Å away has moved by over 1 Å. Its energy and levels include that rearrangement. "}, {"member": "at a depth of 2.0 Å (O122, which was bonded to two Al and one In)", "note": "At mid-gap HSE06 has the charge +2 when bare, and +1 with the passivant. Bare: In charge +2 the atoms ended in different forms in HSE06 and r²SCAN, so part of their difference is one of structure. ", "HSE06": 1.88, "HISS": 1.81, "r²SCAN": 2.58}, {"member": "at a depth of 5.1 Å (O79, which was bonded to four Al)", "note": "At mid-gap HSE06 has the charge +2 when bare, and +1 with the passivant. Bare: In r²SCAN charge +2 lies 0.55 eV lower, by its relaxation alone, once the defect has moved to a site nearby, which isn't counted here.", "HSE06": 1.63, "HISS": 1.68, "r²SCAN": 2.2}]}, {"quantity": "the energy that passivation takes up, in eV, with atoms exchanged with their elements and the Fermi level at mid-gap in amorphous InGaZnO₄", "methods_and_checks": ["Plane-wave PAW DFT, with waves that fade out about a cutoff of 510 eV and end at 561, the one k-point (¼, ¼, ¼) and 0.01 eV of Gaussian smearing. The meta-GGA r²SCAN and the screened hybrid HSE06 each relaxed all the atoms, at a fixed lattice. The learned potential PET-MAD proposed the forms. Each defect is in its lowest held charge, and a group such as OH is whole unless a note says otherwise. A layer's band edges are calculated apart, in the same functional on a k-mesh, and lined up by the potential at its inner atoms. They are the bulk material's, and lack a thin layer's confinement, though a monolayer's are those of the lone sheet. A crystal's have r²SCAN's shift from spin–orbit coupling, which nothing else has, and a glass's lie in the tails of its bands. Against 10 measured activation energies of H₂'s reaction with dangling bonds and of the H's loss, with zero-point terms, HSE06 was 0.35 eV off on average (16% of their size). That missed our marks, but beat predicting no change between like cases. The others' mean misses were: HISS 0.36 eV (17%), r²SCAN 0.39 eV (18%). At the Si and Ge of a channel, its barriers counted from H₂ in the gas were on average 0.33 eV too low (21%), and its energies to free an H atom 0.48 eV too high (18%). Some of the measured barriers count from H₂ dissolved in the oxide, which could move that first error by 0.1 eV (6%) either way. Those are all in Si, SiGe, SiC or SiO₂, and no other material's, passivant's or step's energy was checked. r²SCAN's anharmonic X–H stretches were on average 2.6% from 12 measured ones, some of them on free surfaces. That failed our check, as it did no better between like cases than predicting no change. Against 10 measured levels of dangling bonds at Si and SiC under SiO₂, HSE06 was 0.58 eV off on average (28% of the gap). That failed our check, as it did no better between like cases than predicting no change. On Si its +1/0 levels were on average 0.31 eV too low (28%), and its 0/−1 levels 0.13 eV too high (12%). On SiC those of a C adatom over a second-layer C, which may not be the measured centre, were 2.01 eV too high (62%). Against 46 measured levels of main-group defects in bulk crystals, placed in the middle of such stacks' channels, HSE06 gave a value for 43, and was 0.13 eV off on average (7% of the gap). That missed our marks, but beat predicting no change between like cases. Against 24 measured levels of transition metals placed likewise, HSE06 was 0.18 eV off on average (13% of the gap). That passed our check. Against 9 measured levels in insulators, which are less surely assigned, HSE06 gave a value for 7, and was 0.54 eV off on average (8% of the insulator's calculated gap), mostly too low. That missed our marks, but beat predicting no change between like cases. Against 36 measured valence offsets at insulators, HSE06 was 0.73 eV off on average (36% of their size), mostly too low. That missed our marks, but beat predicting no change between like cases. HSE06's isotropic hyperfine couplings were a median of 22% from 9 measured ones. That missed our marks, but beat predicting no change between like cases. For amorphous Al₂O₃ on amorphous InGaZnO₄, the HSE06 barrier for holes from amorphous InGaZnO₄ into amorphous Al₂O₃, as a mean over its interfaces, is 1.21 eV (127%) under one laboratory's measurement, and has the opposite sign, so which side's band edge is the higher is probably wrong here."], "members": [{"member": "at a depth of 0.6 Å (O134, which was bonded to three Al)", "note": "At mid-gap HSE06 has the charge +2 when bare, and +1 with the passivant."}, {"member": "at a depth of 1.2 Å (O101, which was bonded to two Al and one Ga)", "note": "At mid-gap HSE06 has the charge +2 when bare, and +1 with the passivant. Bare: In HSE06's charge +2, +1 and 0 the atoms that have moved or rebonded reach nearly or right across the cell, so that form may need its own periodic images. Bare: In HSE06 these atoms have left their sites in the clean stack, by up to 1.8 Å: in charge +2, +1 and 0, Al178. The energies and levels of such a charge include that rearrangement. Bare: In charge +2 the atoms ended in different forms in HSE06 and r²SCAN, so part of their difference is one of structure. Bare: In HSE06's charge +2, +1 and 0 the stack has rebonded well beyond the defect, and an atom over 5 Å away has moved by over 1 Å. Its energy and levels include that rearrangement. With the passivant: In HSE06 these atoms have left their sites in the clean stack, by up to 1.7 Å: in charge +1, Al178. The energies and levels of such a charge include that rearrangement. With the passivant: In HSE06's charge +1 the stack has rebonded well beyond the defect, and an atom over 5 Å away has moved by over 1 Å. Its energy and levels include that rearrangement. "}, {"member": "at a depth of 2.0 Å (O122, which was bonded to two Al and one In)", "note": "At mid-gap HSE06 has the charge +2 when bare, and +1 with the passivant. Bare: In charge +2 the atoms ended in different forms in HSE06 and r²SCAN, so part of their difference is one of structure. ", "HISS": -0.6, "r²SCAN": -1.29}, {"member": "at a depth of 5.1 Å (O79, which was bonded to four Al)", "note": "At mid-gap HSE06 has the charge +2 when bare, and +1 with the passivant. Bare: In r²SCAN charge +2 lies 0.55 eV lower, by its relaxation alone, once the defect has moved to a site nearby, which isn't counted here.", "HSE06": -0.32, "HISS": -0.48, "r²SCAN": -0.9}]}]}